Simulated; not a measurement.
{"formula": "Cu4CdZnSn2S8", "space_group": "P-42m", "property": "surface energy and band edges", "of": {"face": "(1 0 2)", "terminations": ["half a plane of S, with Cu2ZnSnS2 at 0.16 Å beneath it as cut", "half a plane of S, with Cu2CdSnS4 at 1.78 Å beneath it as cut"]}, "method": {"name": "r²SCAN on a slab, with HSE06 for the band edges that are marked so", "program": "dft", "known_error": "In our tests on ten faces, ionisation energies were on average 0.4 eV off in HSE06 and 0.8 in r²SCAN, and up to 1.1 and 1.7 too low (MgO), and seven faces' affinities 0.3 and 0.4 eV off on average, and up to 0.9 and 1.2; the surface energy is untested."}, "notes": ["The band edges given are the crystal's own.", "The surface stress is rough: in our test on one face of a metal, it went from 0.8 to 1.9 N/m with the mesh and the thickness.", "The cut leaves half of one plane on each side, and a face that ends in a whole plane can have very different values.", "The cut breaks 4.7 Cu–S (2.30 Å), 2.9 Sn–S (2.44 Å), 1.8 Cd–S (2.52 Å) and 1.2 Zn–S (2.37 Å) bonds per nm², for the two new faces together.", "The slab's two sides differ, so its energy and stress are their means, and any pair of numbers is in the order of the terminations.", "The slab is bare and stoichiometric. A learned potential (PET-OMat) chose its cut and starting positions, from which r²SCAN relaxed it, with its middle held. A reconstruction may have been missed.", "The values leave out spin–orbit coupling.", "The remaining notes are on the crystal's structure and ground state.", "r²SCAN puts Cu's and Ag's filled d levels too high, so such a compound's gap is typically 0.6 to 1.1 eV too narrow, and can close."], "caution": "Some of these results are doubtful; see the notes after them.", "values": {"mean_surface_energy_J_per_m2": 0.58, "ionisation_energy_eV": [5.44, 5.44], "electron_affinity_eV": [5.12, 5.13], "ionisation_energy_hse06_eV": [5.92, 5.97], "electron_affinity_hse06_eV": [4.78, 4.83], "work_function_eV": [5.45, 5.46], "mean_tensile_surface_stress_averaged_over_directions_N_per_m": 0.4, "outer_atoms_move_out_from_slab_middle_A": [{"S": 0.2}, {"S": -0.44}]}, "structure": {"cell": {"a": 5.488, "c": 10.894}, "sites": [["Cu", "4m", 0, 0.5, 0.256], ["Cd", "1a", 0, 0, 0], ["Zn", "1b", 0.5, 0.5, 0.5], ["Sn", "1c", 0, 0, 0.5], ["Sn", "1d", 0.5, 0.5, 0], ["S", "4n", 0.2569, 0.2569, 0.142], ["S", "4n", 0.2558, 0.2558, 0.6303]], "relaxed_in": "r²SCAN", "starting_structure": "a calculated one from the Materials Project", "slab": {"atoms": 160, "thickness_A": 19.3, "surface_cell": {"a": 10.98, "b": 15.47, "gamma": 90.0}}}, "ground_state": {"method": "r²SCAN", "program": "dft", "energy_above_hull_meV_per_atom": 10, "magnetic_order": "none"}, "notes_on_the_results": {"notes": ["Relaxing forms new S–S bonds of 2.07 Å.", "It moves S atoms by up to 2.9 Å, so the values are of a face that has rearranged, and may no longer end as it was cut.", "The slab has no gap, because its faces have states of their own or charge passes between them. Moments or a larger reconstruction could open a gap and lower the energy.", "HSE06 was run on a mesh that is coarse for a slab with no gap, so its band edges are less sure.", "Another cut of this face gives 0.56 J/m², as the mean of its two sides."]}, "run_times": {"this_property": ["The learned potential PET-OMat, first guess at the structure, which DFT may not use (16 atoms): 9 s on 4 vCPUs (AMD EPYC).", "The learned potential PET-OMat, screening and relaxations of candidate slabs, 3 runs (at most 128 atoms): from 81 s (1 face) to 8.0 min (13 faces) on 16 vCPUs (AMD EPYC), summing to 11 min.", "r²SCAN single point, 9 runs: from 16 s (16 atoms, 9 k-points, cell with vacuum) to 4.2 min (80 atoms, 12 k-points, cell with vacuum) on 4 vCPUs, summing to 15 min.", "r²SCAN single point, 22 runs: from 19 s (48 atoms, 6 k-points, cell with vacuum) to 12 min (160 atoms, 20 k-points, cell with vacuum) on 16 vCPUs, summing to 66 min.", "r²SCAN relaxation in a fixed cell, 3 runs (cell with vacuum): from 36 s (16 atoms, 25 k-points, 4 steps) to 3.5 min (32 atoms, 25 k-points, 5 steps) on 4 vCPUs (Intel Xeon 6975P-C), summing to 6.4 min.", "r²SCAN relaxation in a fixed cell (48 atoms, 20 k-points, cell with vacuum, 5 steps): 7 s on one H100 GPU.", "r²SCAN relaxation in a fixed cell, 10 runs (cell with vacuum): from 52 s (48 atoms, 9 k-points, 5 steps) to 17 min (160 atoms, 12 k-points, 9 steps) on 16 vCPUs (AMD EPYC), summing to 42 min.", "r²SCAN single point with band energies (32 atoms, 36 k-points, bands at 38 k-points, cell with vacuum): 42 s on 16 vCPUs (AMD EPYC 9R45).", "r²SCAN single point with band energies, 2 runs (16 atoms, bands at 1 k-point): 17 s (75 k-points) and 31 s (64 k-points) on 4 vCPUs.", "HSE06 single point with band energies (16 atoms, 75 k-points, bands at 4 k-points): 55 s on 16 vCPUs (AMD EPYC).", "HSE06 single point, 5 runs (cell with vacuum): from 25 s (16 atoms, 9 k-points) to 12 min (96 atoms, 4 k-points) on 16 vCPUs (AMD EPYC), summing to 28 min.", "Together these used 41 vCPU-hours and 7 s of an H100.", "These runs were for 5 cuts of its faces together."]}}